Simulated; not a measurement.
{"formula": "LiSbO2", "space_group": "P2_1/c", "property": "Mössbauer parameters", "of": {"nucleus": "121Sb"}, "method": {"name": "r²SCAN+rVV10", "program": "dft", "known_error": "In our tests its isomer shifts missed 16 measured ones by 0.5 mm/s on average, and its quadrupole couplings missed 83 measured ones of various elements, three of them Sb's, by 10% in the median."}, "notes": ["The parameters are for atoms at rest. Velocities are for the γ ray of 37.13 keV. The coupling is eQVzz, for the ground level's tabulated quadrupole moment Q of −543 mb (Stone, IAEA, INDC(NDS)-0833, 2021). A site's number counts its element's sites in the structure's order.", "The isomer shift is against InSb, from the density at the nucleus by a straight line that is fitted to the measured shifts of 16 sites. In our tests that line put InSb itself at +0.47 mm/s, and not at zero. How well it ranks similar crystals hasn't been tested.", "Spin–orbit coupling is left out, which can move the gradients at and beside Sb. In our tests it moved some heavy elements' by next to nothing, and Bi's in Bi₂Se₃ by over half.", "The remaining notes are on the crystal's structure and ground state.", "The gap in r²SCAN+rVV10 is typically 20 to 30% too narrow, by our tests."], "caution": "The crystal's structure or ground state is in some doubt; see the notes after the results.", "structure": {"cell": {"a": 4.866, "b": 17.654, "c": 5.507, "beta": 90.03}, "sites": [["Li", "4e", 0.2293, 0.2131, 0.4325], ["Li", "4e", 0.2705, 0.7132, 0.4057], ["Sb", "4e", 0.2482, 0.5981, 0.9536], ["Sb", "4e", 0.252, 0.0983, -0.0199], ["O", "4e", 0.1423, 0.6181, 0.607], ["O", "4e", 0.1677, 0.6963, 0.0708], ["O", "4e", 0.3324, 0.1964, 0.0976], ["O", "4e", 0.3576, 0.118, 0.6336]], "relaxed_in": "r²SCAN+rVV10", "starting_structure": "a calculated one from the Materials Project"}, "values": {"sites": {"Sb1": {"isomer_shift_mm_per_s": -1.58, "quadrupole_coupling_mm_per_s": 18.41, "Vzz_1e21_V_per_m2": -42.0, "asymmetry": 0.47, "Vzz_axis": "at 38° to its shortest bond (to O)"}, "Sb2": {"isomer_shift_mm_per_s": -1.53, "quadrupole_coupling_mm_per_s": 18.36, "Vzz_1e21_V_per_m2": -41.9, "asymmetry": 0.47, "Vzz_axis": "at 38° to its shortest bond (to O)"}}, "mean_isomer_shift_mm_per_s": -1.56}, "ground_state": {"method": "r²SCAN+rVV10", "program": "dft", "energy_above_hull_meV_per_atom": 7, "magnetic_order": "none"}, "notes_on_the_results": {"notes": ["By Löwdin's projections, Sb1's valence shell holds 1.61 s and 2.04 p electrons, of which the p orbital along the axis of Vzz holds 0.93 electrons, and the two across it 0.56 each on average; Sb2's valence shell holds 1.61 s and 2.04 p electrons, of which the p orbital along the axis of Vzz holds 0.93 electrons, and the two across it 0.56 each on average. These counts move charge from anions to cations, so they compare only between sites with like neighbours, and to about 0.03 electron. In our tests such counts followed large changes of a gradient, but not always those of about 10%. In a few test crystals an s electron was worth about −19 mm/s of shift, and a p electron +1.", "The remaining notes are on the crystal's structure and ground state.", "Learned potentials relaxed some other structures of this formula and put them higher, and DFT didn't calculate them, so one may still be lower."]}, "run_times": {"this_property": ["r²SCAN+rVV10 single point with electric field gradients (32 atoms, 100 k-points): 33 s on 16 vCPUs (AMD EPYC).", "r²SCAN+rVV10 single point (32 atoms, 100 k-points): 34 s on 16 vCPUs (AMD EPYC).", "Together these used 18 vCPU-minutes."]}}